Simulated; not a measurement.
{"formula": "YIr4Si2", "space_group": "P4_2/mnm", "property": "orbital make-up of the electronic states", "method": {"name": "r²SCAN, with Löwdin's projections of the states", "program": "our DFT code", "known_error": "In our tests on 61 crystals, our DFT code and VASP agreed within 0.05 eV on a centre and 1 point on a share nine times in ten, but another choice of orbitals often changes a share by 10 to 60% of itself, and typically moves a centre by 0.1 eV, or by 0.3 for an early metal's d and 0.7 for a metal's p."}, "notes": ["Our DFT code projects the states on free atoms' orbitals, made orthogonal by Löwdin's method, and our own script averages over energy, so counts and shares are approximate.", "A shell's centre is the mean energy of the middle 80% of its filled states, over all its element's atoms, and its marks are the means around their 10% and 90% points. Its count includes its share of the bonds, so a formally empty shell has one too.", "Energies are from the Fermi level, and states are counted down to −12 eV, or −17 for Y 4d and Si 3p. A shell may have gaps between its marks, so its centre is a mean and needn't be a level. Weight in a distant band can pull a mark far out, and the centre too.", "Densities of states are of both spins, and are converged to about 5%, except beside narrow peaks and in dips. Those at the Fermi level are averaged over about 0.1 eV, so beside a steep edge they take in its tail.", "The rest of the states lies in shells that aren't named, such as most elements' outer s, or in no orbital, as between the atoms. Most metals' empty p shells aren't projected on, so their neighbours' counts and shares take in part of that weight.", "The d shell of Y is wide enough to take in part of the neighbours' states, so its weight in the filled states and at the Fermi level can be too high.", "These states are calculated without spin–orbit coupling, which would split Ir 5d."], "values": {"filled_shells": {"Y 4d": {"electrons_per_atom": 2.2, "centre_eV": -3.26, "lower_mark_eV": -8.3, "upper_mark_eV": -0.9}, "Ir 5d": {"electrons_per_atom": 8.0, "centre_eV": -3.54, "lower_mark_eV": -6.3, "upper_mark_eV": -0.9}, "Si 3p": {"electrons_per_atom": 2.8, "centre_eV": -4.8, "lower_mark_eV": -7.3, "upper_mark_eV": -1.8}}, "states_at_the_fermi_level_per_eV_per_atom": 0.45, "mean_states_per_eV_per_atom_in_ranges_from_the_fermi_level": {"−1.5 to 0 eV": 0.67, "−0.3 to 0 eV": 0.45, "0 to 0.3 eV": 0.45, "0 to 1.5 eV": 0.47}, "shares_at_the_fermi_level_percent": {"Ir 5d": 77, "Si 3p": 9, "Y 4d": 6, "the rest": 9}, "states_at_the_fermi_level_per_eV_per_atom_of_its_element": {"Y 4d": 0.18, "Ir 5d": 0.61, "Si 3p": 0.13}}, "structure": {"cell": {"a": 7.577, "c": 3.813}, "sites": [["Y", "2a", 0, 0, 0], ["Ir", "8i", 0.1676, 0.5729, 0], ["Si", "4f", 0.2713, 0.2713, 0]], "relaxed_in": "r²SCAN", "starting_structure": "a calculated one from the Open Quantum Materials Database"}, "ground_state": {"method": "r²SCAN", "program": "our DFT code", "energy_above_hull_meV_per_atom": 93, "magnetic_order": "none"}, "notes_on_the_results": {"notes": ["Within 1.5 eV of the Fermi level the density of states, per eV and atom and averaged over about 0.1 eV, is highest (0.92) at −0.40 eV. Within 1.5 eV of the Fermi level it is lowest (0.34) at +1.45 eV."]}, "run_times": {"this_property": ["Our DFT code, r²SCAN single point with density of states (14 atoms, 225 k-points, 1,377-point k-mesh for the density of states): 29 s on 16 vCPUs (Intel Xeon)."]}}